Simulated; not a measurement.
{"formula": "C10H14O4", "space_group": "C2", "property": "relaxed structure and formation energy", "method": {"name": "r²SCAN+rVV10", "program": "dft", "known_error": "On molecular and organic crystals with hydrogen in our tests, none with a Hubbard U, it put 14 formation energies 0.1 eV per atom below their measured enthalpies, and made volumes 5% too small, on average. Its competing phases and elements may have used any of our builds. Put on one zero, their energies agreed within 0.13 meV per atom in nine of ten, but about one magnetic run in fifty ended in another state."}, "notes": ["The hull is built from a list of measured and predicted phases of these elements, in the same method. Most of those were relaxed by a learned potential and then loosely by DFT, which in a few left the potential's cell as it was.", "The formation energy leaves out zero-point energy, which matters with so much hydrogen.", "The cohesive energy is relative to free atoms, and not to free molecules.", "An organic compound can lie far above the hull and still keep, since its bonds change only over high barriers.", "The groups are judged by their atoms' distances, and leave out bonds to metals.", "A label such as C1 counts that element's sites, in the structure's order.", "The formation energy is relative to graphite, H₂ molecules and O₂ molecules.", "In a crystal of molecules, the gap in r²SCAN+rVV10 was typically 35 to 45% narrower than by G₀W₀ in our tests."], "structure": {"cell": {"a": 10.268, "b": 5.731, "c": 14.888, "beta": 93.41}, "sites": [["C", "4c", -0.0017, 0, 0.2449], ["C", "4c", 0.0061, 0.0003, 0.6518], ["C", "4c", 0.0114, 0.7425, 0.3761], ["C", "4c", 0.0306, 0.7461, 0.7792], ["C", "4c", 0.0877, 0.2025, 0.9021], ["C", "4c", 0.1115, 0.136, 0.8043], ["C", "4c", 0.1106, 0.1206, 0.3973], ["C", "4c", 0.1646, 0.0198, 0.9574], ["C", "4c", 0.2096, 0.9241, 0.4056], ["C", "4c", 0.2245, 0.9576, 0.8147], ["H", "4c", 0.0157, 0.2069, 0.0853], ["H", "4c", 0.0159, 0.6765, 0.1621], ["H", "4c", 0.0618, 0.672, 0.5814], ["H", "4c", 0.0948, 0.0521, 0.2249], ["H", "4c", 0.0996, 0.0677, 0.6318], ["H", "4c", 0.0861, 0.1773, 0.4643], ["H", "4c", 0.1079, 0.8596, 0.9665], ["H", "4c", 0.1279, 0.3753, 0.9172], ["H", "4c", 0.1383, 0.289, 0.7663], ["H", "4c", 0.1445, 0.2722, 0.3612], ["H", "4c", 0.2026, 0.0818, 0.0229], ["H", "4c", 0.1936, 0.483, 0.2275], ["H", "4c", 0.2182, 0.4446, 0.5385], ["H", "4c", 0.2412, 0.4011, 0.6573], ["O", "4c", 0.0101, 0.6081, 0.2946], ["O", "4c", 0.1329, 0.7208, 0.4238], ["O", "4c", 0.1696, 0.7331, 0.794], ["O", "4c", 0.2262, 0.4686, 0.0954]], "relaxed_in": "r²SCAN+rVV10", "before_relaxation": {"source": "a measured one from the Crystallography Open Database", "space_group": "C2", "cell": {"a": 10.42, "b": 5.899, "c": 15.377, "beta": 94.1}, "sites": [["C", "4c", 0.0002, 0, 0.2485], ["C", "4c", 0.0016, 0.0026, 0.6539], ["C", "4c", 0.0171, 0.7526, 0.3737], ["C", "4c", 0.0248, 0.7538, 0.7755], ["C", "4c", 0.09, 0.1958, 0.8945], ["C", "4c", 0.1096, 0.1296, 0.8012], ["C", "4c", 0.112, 0.1206, 0.3955], ["C", "4c", 0.1618, 0.0218, 0.9486], ["C", "4c", 0.2083, 0.9325, 0.4066], ["C", "4c", 0.2182, 0.9496, 0.8123], ["H", "4c", 0.0007, 0.1939, 0.0949], ["H", "4c", 0.0195, 0.7096, 0.173], ["H", "4c", 0.0522, 0.7043, 0.5907], ["H", "4c", 0.084, 0.0496, 0.2303], ["H", "4c", 0.0836, 0.0616, 0.6359], ["H", "4c", 0.0887, 0.1777, 0.4514], ["H", "4c", 0.1075, 0.8922, 0.9586], ["H", "4c", 0.124, 0.3461, 0.9073], ["H", "4c", 0.1367, 0.2601, 0.7676], ["H", "4c", 0.1443, 0.2445, 0.3618], ["H", "4c", 0.1932, 0.0845, 0.0044], ["H", "4c", 0.2139, 0.4837, 0.2266], ["H", "4c", 0.2307, 0.4619, 0.544], ["H", "4c", 0.2448, 0.416, 0.6453], ["O", "4c", 0.0154, 0.6239, 0.2971], ["O", "4c", 0.1356, 0.7353, 0.421], ["O", "4c", 0.1618, 0.7364, 0.7908], ["O", "4c", 0.2334, 0.4585, 0.1018]]}}, "values": {"formation_energy_eV_per_atom": -0.327, "energy_above_hull_meV_per_atom": 200, "cohesive_energy_eV_per_atom": 4.65, "band_gap_eV": 6.28, "gap_is_direct": true, "least_direct_gap_eV": 6.28, "density_g_per_cm3": 1.51, "volume_Å3_per_atom": 7.81, "magnetic_order": "none", "covalent_groups_of_non_metals_per_formula_unit": {"C10H14O4": 1}, "dimensions_of_bonding": 0, "is_polar": true, "nearest_neighbours_Å": {"C–H": 1.09, "C–O": 1.4}, "neighbours": {"C1, C2 and C6": "1 H at 1.09 Å and 3 C at 1.52 to 1.55 Å", "C3, C4 and C10": "1 H at 1.09 to 1.10 Å, 2 O at 1.40 to 1.44 Å and 1 C at 1.52 to 1.55 Å", "C5 and C7": "2 H at 1.09 Å (108° apart) and 2 C at 1.52 to 1.54 Å (C–C–C 102 to 104°)", "C8 and C9": "2 H at 1.09 to 1.10 Å (109 to 110° apart), 1 O at 1.44 Å and 1 C at 1.52 Å (O–C–C 104°)", "H1, H2, H3, H4, H5, H6, H7, H8, H9, H10, H11, H12, H13 and H14": "1 C at 1.09 to 1.10 Å", "O1, O2, O3 and O4": "2 C at 1.40 to 1.44 Å (106 to 111° apart)"}, "lowest_mixture_of_other_formulas": [{"formula": "H2O", "space_group": "R-3", "share_of_atoms": 0.429, "formation_energy_eV_per_atom": -1.067, "structure_is_from": "the Materials Project"}, {"formula": "C", "share_of_atoms": 0.304}, {"formula": "CH4", "space_group": "I-43m", "share_of_atoms": 0.268, "formation_energy_eV_per_atom": -0.258, "structure_is_from": "the Materials Project"}], "energy_above_that_mixture_meV_per_atom": 200}, "measured": ["Measured at 291 K: a = 10.420 Å, b = 5.899 Å, c = 15.377 Å and β = 94.10° (Rashid et al., RSC Adv., 2015; COD 7221832). The relaxed volume is 7.2% smaller. In the measured cell, the relaxed fractional coordinates put every atom but H within 0.14 Å of its measured place, and every H within 0.30 Å. A measured place of H is often rough, above all where it was found with X-rays, which hardly see H and put it too near the atom that it is bonded to."], "notes_on_the_results": {"notes": ["DFT reaches this structure both by itself and after a learned potential has taken the relaxation's first steps. No distortion of lower symmetry was looked for, except any that an order of spins or orbitals brings, so the crystal may be unstable against one.", "Its volume ends 7% smaller than in the measured structure from which it began. The calculation leaves out thermal and zero-point expansion.", "The strongest bonds, judged by their lengths, form separate C₁₀H₁₄O₄ groups, and the shortest contact between those is H–H at 2.09 Å. Between atoms other than H it is C–O at 3.29 Å.", "Another structure of this formula, in space group Pbcn, made of separate C₁₀H₁₄O₄ molecules whose atoms are bonded differently, lies 41 meV per atom below the crystal. That structure has a formation energy of −0.368 eV per atom and 8.2 Å³ per atom, and is listed with 112 atoms in its primitive cell. On its own mesh of k-points, that structure's gap is 3.1 eV in r²SCAN+rVV10.", "No moments survive from a start with parallel spins.", "The band gap is direct, at the zone-boundary point k = (0, 0, 0.5). Here k is in the reciprocal axes of the conventional cell."]}, "run_times": {"relaxation_and_ground_state": ["The learned potential PET-MAD, first guess at the structure, which DFT may not use (56 atoms): 46 s on 4 vCPUs (AMD EPYC).", "r²SCAN+rVV10 single point, 2 runs (56 atoms, 24 k-points, spin-polarised): 12 to 14 s each on 16 vCPUs (AMD EPYC).", "r²SCAN+rVV10 relaxation, 3 runs (56 atoms): from 20 s (15 k-points, 10 steps) to 43 s (24 k-points, 11 steps) on 16 vCPUs (AMD EPYC), summing to 86 s.", "r²SCAN+rVV10 single point with band energies, 2 runs (56 atoms, 24 k-points): 14 s (bands at 27 k-points) and 22 s (bands at 49 k-points) on 16 vCPUs.", "Together these used 43 vCPU-minutes."]}}